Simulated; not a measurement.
{"formula": "LaY2InN", "space_group": "P4/mmm", "property": "Bader charges", "method": {"name": "r²SCAN, with Bader's analysis of the density", "program": "our DFT code", "known_error": "In our tests on over 100 crystals, our DFT code's and VASP's mean charges of an element differed by 0.01 e in the median, and by about 0.3 e at most, in perchlorates, where our DFT code's match a calculation with all the electrons."}, "notes": ["A Bader charge is not an oxidation state: in a salt it's usually smaller, and in an alloy it also counts how the atoms share the space.", "Our own script averages the atoms' charges, and gives any maximum of the density on a bond between two like atoms of a non-metal or metalloid to those atoms.", "Electrons between the atoms, as in an electride, count as an atom's unless the density has a maximum there."], "values": {"mean_charges_e": {"La": 1.26, "Y": 1.49, "In": -2.21, "N": -2.03}, "mean_basin_volumes_Å3": {"La": 23.7, "Y": 18.2, "In": 43.9, "N": 16.0}}, "structure": {"cell": {"a": 4.865, "c": 5.072}, "sites": [["La", "1a", 0, 0, 0], ["Y", "2e", 0, 0.5, 0.5], ["In", "1c", 0.5, 0.5, 0], ["N", "1b", 0, 0, 0.5]], "relaxed_in": "r²SCAN", "starting_structure": "a calculated one from the Alexandria database"}, "ground_state": {"method": "r²SCAN", "program": "our DFT code", "energy_above_hull_meV_per_atom": 46, "magnetic_order": "none"}, "run_times": {"this_property": ["Our DFT code, r²SCAN single point with Bader charges (5 atoms, 686 k-points): 8 s on 4 vCPUs (AMD EPYC)."]}}